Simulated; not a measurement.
{"formula": "LuBi3O6", "space_group": "R-3", "property": "point defect", "of": {"defect": "Co on Lu's site", "site": ["Lu", "3a", 0, 0, 0]}, "method": {"name": "HSE06 supercell at one k-point, with the atoms held where r²SCAN left them after a search in PBEsol, and corrected for its size", "program": "VASP 6.6.1, with our DFT code for the band gap and the permittivities, and pydefect 0.10.1 for the correction", "known_error": "Twelve levels of V to Ni in five semiconductors, none an oxide or halide, lay 0.2 eV too near the valence band on average and up to 0.75."}, "notes": ["An electron that might trap itself beside it wasn't sought. Only the nearest neighbours are listed, so longer bonds may be left out.", "The remaining notes are on the crystal's structure and ground state.", "With spin–orbit coupling a gap in r²SCAN is usually too narrow, so it needn't be nearer the real one than the gap without."], "caution": "Some of these results are doubtful; see the notes after them.", "structure": {"cell": {"a": 10.336, "c": 10.951}, "sites": [["Lu", "3a", 0, 0, 0], ["Lu", "3b", 0, 0, 0.5], ["Bi", "18f", 0.0494, 0.257, 0.2058], ["O", "18f", 0.021, 0.1737, 0.869], ["O", "18f", 0.0526, 0.202, 0.3921]], "relaxed_in": "r²SCAN", "starting_structure": "a calculated one from the Materials Project"}, "values": {"host_band_gap_eV": 3.45, "stable_charges": [4, 0, -1], "further_charges_may_be_stable": true, "transition_levels": [{"charges": "+4/0", "above_valence_band_eV": 0.35, "below_conduction_band_eV": 3.11}, {"charges": "0/-1", "above_valence_band_eV": 0.99, "below_conduction_band_eV": 2.47}]}, "ground_state": {"method": "r²SCAN", "program": "our DFT code", "energy_above_hull_meV_per_atom": 67, "magnetic_order": "none"}, "notes_on_the_results": {"notes": ["Charges from +4 to −2 were calculated, in a supercell of 60 atoms whose images lie 10.3 Å apart. There, at one mean-value k-point, away from Γ, VASP relaxed 36 defect structures with PBEsol, and then, with r²SCAN, the best at each charge that the defect held. A relaxation stops, often at its first step in the second functional, once it is predicted to gain under 4 meV more in the first or 8 meV in the second, and that gain is counted. One that runs out of steps may have up to 50 meV left. The size correction (after Kumagai and Oba) uses a static permittivity of 19 to 41 by axis. Of two sites it is on the one that is lowest at a charge of 0, by 1.74 eV in PBEsol. Its other charges were started only there, and on another site its levels may differ.", "VASP then ran HSE06 on eight of the defect's structures and on the perfect cell, with the atoms held. Those are the states that were stable in r²SCAN or might become so, with any other spin that lay lowest in PBEsol but that neither of the two could hold, and the hybrid hasn't tested any other charge. The valence-band top is the perfect cell's highest level, moved by r²SCAN's step from its k-point to the true top, and the gap of 3.5 eV is HSE06's by our DFT code. These values leave out spin–orbit coupling, which narrows the ground state's gap by 0.25 eV.", "As the Fermi level rises through the gap, the defect's charge goes from +4 to 0, then −1. (+4/0) lies 0.35 eV above the valence-band top and 3.11 eV below the conduction-band bottom. It takes more than one electron at once (negative U), and there the charge +3 lies 0.54 eV higher, +2 lies 0.39 eV higher and +1 lies 0.07 eV higher. (0/−1) lies 0.99 eV above the valence-band top and 2.47 eV below the conduction-band bottom.", "Counting from the valence-band top, the study from r²SCAN's energies, in the same gap, has (+4/+2) at 0.49 eV; (+2/+1) at 0.52 eV; (+1/0) at 0.84 eV; (0/−1) at 1.73 eV; (−1/−2) at 3.16 eV. Not all of that study's levels are settled.", "At a charge of 0, it has 6 O at 1.96 Å, where Lu had 6 O at 2.22 Å. At a charge of −1, with three unpaired electrons and 92% of the atoms' spin on one Co, it has 6 O at 2.15 Å, where Lu had 6 O at 2.22 Å. At a charge of +4, it has 6 O at 1.86 to 2.01 Å, where Lu had 6 O at 2.22 Å, and lies 0.3 Å off the site.", "At a charge of +4, HSE06 leaves a force of 0.7 eV/Å, net of any in the perfect cell, on an atom, so that state might gain up to some tenths of an eV by relaxing.", "At a charge of +4 at least one starting structure didn't settle, or rearranged the whole cell, and is left out. Where Co has a partly filled d or f shell, its levels are less sure, since its structures and spins come from semilocal functionals, and a hybrid too can misplace such a shell.", "In the study in r²SCAN, the last hole at a charge of +4 is bound hardly more deeply, if at all, than one that traps itself in the perfect crystal, which gains 0.44 eV with its self-interaction avoided. So it may belong or pass to the host, and that charge may not be stable. In such a compound of Bi, HSE06's gap may be too wide as well as too narrow, and the levels' depths err with it.", "The remaining notes are on the crystal's structure and ground state.", "Without spin–orbit coupling, a wide gap in r²SCAN of an oxide of Bi is typically within about 10% of the measured edge of absorption."]}, "run_times": {"this_property": ["Our DFT code, r²SCAN single point (20 atoms, 54 k-points): 15 s on 4 vCPUs (AMD EPYC).", "Our DFT code, HSE06 single point with band energies (20 atoms, 54 k-points, bands at 1 k-point): 2.3 min on 16 vCPUs (AMD EPYC).", "Our DFT code, r²SCAN single point with band energies (20 atoms, 54 k-points, bands at 4 k-points): 6 s on 4 vCPUs (AMD EPYC 9R45).", "Our DFT code, r²SCAN DFPT Γ-point phonons, permittivity and Born charges with their ground state (20 atoms, 54 k-points, further k-points of its own for the field's response): 3.7 min on 4 vCPUs (Intel Xeon 6975P-C).", "pydefect, finite-size charge corrections, 49 runs: 2 to 3 s each on 4 vCPUs, summing to 1.8 min.", "Its runs, timed or not, include those on the perfect crystal, and the semilocal search for the defect's structures."]}}